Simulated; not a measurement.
{"formula": "SrSiF", "space_group": "R-3m", "property": "band gap", "method": {"name": "HSE06, without phonons or spin–orbit coupling, but for the values that name the coupling", "program": "dft", "known_error": "In our tests on 27 semiconductors to which it gave under 1 eV, HSE06 missed the measured gap by 0.2 eV on average."}, "notes": ["Coordinates of k are in the reciprocal axes of the conventional cell."], "values": {"band_gap_eV": 0.83, "gap_type": "indirect", "valence_top_at": "zone-boundary point k = (0, 0, 1.5)", "conduction_bottom_at": "zone-boundary point k = (0, 0.5, 1)", "least_direct_gap_eV": 1.73, "least_direct_gap_at": "zone-boundary point k = (0, 0, 1.5)", "band_gap_with_spin_orbit_eV": 0.83}, "structure": {"cell": {"a": 3.997, "c": 26.11}, "sites": [["Sr", "6c", 0, 0, 0.1009], ["Si", "6c", 0, 0, 0.3498], ["F", "6c", 0, 0, 0.1975]], "relaxed_in": "r²SCAN", "starting_structure": "a calculated one from the Alexandria database"}, "ground_state": {"method": "r²SCAN", "program": "dft", "energy_above_hull_meV_per_atom": 42, "band_gap_eV": 0.52, "magnetic_order": "none"}, "notes_on_the_results": {"notes": ["Spin–orbit coupling doesn't change the gap in r²SCAN on this structure, and so is taken not to change HSE06's."]}, "run_times": {"this_property": ["HSE06 single point with band energies (6 atoms, 121 k-points, bands at 5 k-points): 12 s on 16 vCPUs (AMD EPYC).", "r²SCAN+SOC single point with band energies (6 atoms, 121 k-points, with a search for the band edges over many further k-points): 7 s on 16 vCPUs (AMD EPYC).", "Together these used 5.1 vCPU-minutes.", "Of these, the runs added for a study of the band edges with spin–orbit coupling (methods run: r²SCAN+SOC) used 1.9 vCPU-minutes.", "A calculation may also rest on runs that weren't added for it."]}}